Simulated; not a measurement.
{"formula": "Cs2RbCdH5", "space_group": "I4/mcm", "property": "lattice thermal conductivity", "of": {"temperature_K": 600}, "method": {"name": "the phonons' Boltzmann equation by relaxation times, with three-phonon and isotope scattering, and wave-like tunnelling between branches, on forces from r²SCAN", "program": "The DFT code and phono3py 4.13, with our own scripts for the force constants", "known_error": "In our tests near 300 K, some in PBEsol, crystals that were too anharmonic for this method or had imaginary modes came out at 0.3 to 4 times the measured value."}, "notes": ["Cs and Rb are ordered here on sites with like surroundings, over which a real sample may mix them at random. The conductivity is the ordered model's. Scattering by disorder is left out, so the disordered alloy's may be several times lower, above all where it mixes unlike masses.", "Hydrogen's zero-point motion is large, and its effect on the force constants is left out.", "The remaining notes are on the crystal's structure and ground state.", "The gap in r²SCAN is typically 20 to 30% too narrow, by our tests."], "caution": "Some of these results are doubtful; see the notes after them.", "values": {"conductivity_W_per_m_K": null}, "structure": {"cell": {"a": 8.285, "c": 12.566}, "sites": [["Cs", "8h", 0.1792, 0.6792, 0], ["Rb", "4a", 0, 0, 0.25], ["Cd", "4b", 0, 0.5, 0.25], ["H", "4c", 0, 0, 0], ["H", "16l", 0.1263, 0.6263, 0.336]], "relaxed_in": "r²SCAN", "starting_structure": "a calculated one from the Alexandria database"}, "ground_state": {"method": "r²SCAN", "program": "dft", "energy_above_hull_meV_per_atom": 15, "magnetic_order": "none"}, "notes_on_the_results": {"notes": ["The conductivity isn't settled, since the fitted force constants give imaginary phonons, among them one of 11i cm⁻¹ at Γ, with 44% of its kinetic energy on Cs, 33% on Rb and 22% on Cd, so the crystal may be unstable at 0 K in this method, though the error from the fit or the k-points can be as large in a soft mode.", "With the imaginary modes simply left out, phono3py gives 0.54 W/(m K) at 600 K, as a mean over directions, with principal values from 0.51 to 0.62. That is by relaxation times and tunnelling, and without four-phonon scattering. It may be far off, and counts as no value. In our test in DFT, five real crystals with modes of up to 110i cm⁻¹ came out at 0.3 to 1.9 times their measured conductivities.", "Its harmonic spectrum, by frozen waves, leaves it unsettled whether any mode is imaginary. The lowest came out at 11i cm⁻¹ at Γ."]}, "run_times": {"this_property": ["Drawing of randomly displaced supercells: 2 s on 4 vCPUs (AMD EPYC).", "r²SCAN single point, 70 runs: from 5 s (54 atoms, 4 k-points) to 57 s (90 atoms, 12 k-points) on 16 vCPUs (Intel Xeon), summing to 20 min.", "r²SCAN DFPT permittivity and Born charges with their ground state (18 atoms, 75 k-points, further k-points of its own for the field's response): 47 s on 16 vCPUs (Intel Xeon).", "phono3py, harmonic phonons, after a fit of force constants to given forces (18 atoms, 490 q-points): 28 s on 16 vCPUs (AMD EPYC).", "phono3py, phonon Boltzmann transport by relaxation times with three-phonon scattering, after a fit of force constants to given forces (18 atoms, 490 q-points): 95 s on 16 vCPUs (AMD EPYC).", "Together these used 6.0 vCPU-hours."]}}